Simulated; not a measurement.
{"formula": "Ba4RhTi3O12", "space_group": "P3m1", "property": "relaxed structure and formation energy", "method": {"name": "r²SCAN", "program": "dft", "known_error": "On oxides and halides in our tests, it missed measured formation enthalpies by 0.07 eV per atom and volumes by 1% on average. Its competing phases and elements may have used any of our builds. Put on one zero, their energies agreed within 0.13 meV per atom in nine of ten, but about one magnetic run in fifty ended in another state."}, "notes": ["A learned potential took the relaxation's first steps, and DFT finished it. No distortion of lower symmetry was looked for, except any that an order of spins or orbitals brings, so the crystal may be unstable against one.", "The hull is built from a list of measured and predicted phases of these elements, in the same method. Most of those were relaxed by a learned potential and then loosely by DFT, which in a few left the potential's cell as it was.", "In our tests the cohesive energies of 22 transition metals missed by 0.4 eV per atom on average, and a compound carries its elements' errors in proportion.", "The states at the Fermi level are averaged over about 0.1 eV.", "A label such as Ba1 counts that element's sites, in the structure's order.", "The formation energy is relative to bcc Ba, fcc Rh, ω-Ti (lower in r²SCAN than its usual form) and O₂ molecules.", "Our list of phases has no other structure of this formula, so none was compared.", "Without a U, r²SCAN can turn an insulating oxide or halide with moments into a metal.", "The calculation leaves out spin–orbit coupling, which is strong on Rh, and can change or remove the moments, and with them the order and any gap.", "r²SCAN can give a metal moments that are too large, or that the real one lacks, and can choose the wrong order."], "caution": "Some of these results are doubtful; see the notes after them.", "values": {"formation_energy_eV_per_atom": -3.023, "energy_above_hull_meV_per_atom": 0, "cohesive_energy_eV_per_atom": 6.11, "band_gap_eV": 0.0, "states_at_fermi_level_per_eV_per_atom": 0.21, "unenhanced_sommerfeld_coefficient_mJ_per_K2_per_mol_of_atoms": 0.49, "density_g_per_cm3": 6.18, "volume_Å3_per_atom": 13.27, "magnetic_order": "ferromagnetic", "kind_of_order_is_decided_in_this_method": false, "net_moment_μB_per_formula_unit": 1.0, "dimensions_of_bonding": 3, "is_polar": true, "nearest_neighbours_Å": {"Ti–O": 1.88, "Rh–O": 1.96, "Ba–O": 2.77}, "neighbours": {"Ba1, Ba2, Ba3, Ba4, Ba5, Ba7, Ba8, Ba9, Ba10 and Ba11": "12 O at 2.77 to 3.04 Å", "Ba6 and Ba12": "12 O at 2.78 to 2.97 Å", "Rh1": "6 O (3 at 2.01 and 3 at 2.05 Å) [RhO₆ octahedron, angles 81 to 93°]", "Rh2 and Rh3": "6 O at 1.96 to 2.00 Å [RhO₆ octahedron, angles 81 to 93°]", "Ti1, Ti2, Ti3, Ti4, Ti5, Ti6, Ti7 and Ti8": "6 O at 1.88 to 2.09 Å [TiO₆ octahedron, uneven bonds, angles 76 to 99°]", "Ti9": "6 O (3 at 1.91 and 3 at 2.08 Å) [TiO₆ octahedron, angles 87 to 95°]", "O1, O2, O3, O8, O9 and O10": "1 Rh at 1.96 to 2.05 Å, 1 Ti at 1.89 to 2.09 Å (Rh–O–Ti 81 to 179°) and 4 Ba at 2.78 to 2.95 Å", "O4": "2 Ti at 1.91 and 2.09 Å (84° apart) and 4 Ba (1 at 2.77, 2 at 2.87 and 1 at 2.91 Å)", "O5, O6, O7, O11 and O12": "2 Ti at 1.88 to 2.08 Å (171 to 179° apart) and 4 Ba at 2.83 to 3.04 Å"}, "shortest_distances_of_other_pairs_Å": {"Rh–Ti": 2.61, "Ti–Ti": 2.68, "Ba–Ti": 3.39, "Ba–Rh": 3.42, "Ba–Ba": 3.92}, "lowest_mixture_of_other_formulas": [{"formula": "BaTiO3", "space_group": "R3m", "share_of_atoms": 0.75, "formation_energy_eV_per_atom": -3.408, "structure_is_from": "the Materials Project"}, {"formula": "BaRhO3", "space_group": "Pnma", "share_of_atoms": 0.25, "formation_energy_eV_per_atom": -1.864, "structure_is_from": "our own calculations"}], "energy_above_that_mixture_meV_per_atom": -1}, "structure": {"cell": {"a": 5.723, "c": 28.063}, "sites": [["Ba", "1a", 0, 0, 0], ["Ba", "1a", 0, 0, 0.1549], ["Ba", "1a", 0, 0, 0.4986], ["Ba", "1a", 0, 0, 0.6541], ["Ba", "1b", "1/3", "2/3", 0.2497], ["Ba", "1b", "1/3", "2/3", 0.4033], ["Ba", "1b", "1/3", "2/3", 0.7477], ["Ba", "1b", "1/3", "2/3", 0.9048], ["Ba", "1c", "2/3", "1/3", 0.0774], ["Ba", "1c", "2/3", "1/3", 0.3251], ["Ba", "1c", "2/3", "1/3", 0.5767], ["Ba", "1c", "2/3", "1/3", 0.8261], ["Rh", "1a", 0, 0, 0.2806], ["Rh", "1a", 0, 0, 0.7791], ["Rh", "1b", "1/3", "2/3", 0.6223], ["Ti", "1a", 0, 0, 0.3734], ["Ti", "1a", 0, 0, 0.8767], ["Ti", "1b", "1/3", "2/3", 0.0313], ["Ti", "1b", "1/3", "2/3", 0.127], ["Ti", "1b", "1/3", "2/3", 0.5265], ["Ti", "1c", "2/3", "1/3", 0.2041], ["Ti", "1c", "2/3", "1/3", 0.45], ["Ti", "1c", "2/3", "1/3", 0.7005], ["Ti", "1c", "2/3", "1/3", 0.9541], ["O", "3d", 0.1504, 0.8496, 0.8246], ["O", "3d", 0.1527, 0.8473, 0.3276], ["O", "3d", 0.1827, 0.8173, 0.5753], ["O", "3d", 0.1838, 0.8162, 0.0742], ["O", "3d", 0.4997, 0.5003, 0.1591], ["O", "3d", 0.5006, 0.4994, 0.4912], ["O", "3d", 0.5027, 0.4973, 0.9896], ["O", "3d", 0.5028, 0.4972, 0.6613], ["O", "3d", 0.8289, 0.1711, 0.2397], ["O", "3d", 0.8312, 0.1688, 0.74], ["O", "3d", 0.8319, 0.1681, 0.4114], ["O", "3d", 0.8335, 0.1665, 0.9091]], "relaxed_in": "r²SCAN", "before_relaxation": {"source": "a guess, made by putting other elements into another crystal's structure, and relaxing or resizing it with learned potentials", "space_group": "P3m1", "cell": {"a": 5.72, "c": 28.038}, "sites": [["Ba", "1a", 0, 0, 0], ["Ba", "1a", 0, 0, 0.1558], ["Ba", "1a", 0, 0, 0.4985], ["Ba", "1a", 0, 0, 0.6565], ["Ba", "1b", "1/3", "2/3", 0.2508], ["Ba", "1b", "1/3", "2/3", 0.4053], ["Ba", "1b", "1/3", "2/3", 0.7485], ["Ba", "1b", "1/3", "2/3", 0.9054], ["Ba", "1c", "2/3", "1/3", 0.0778], ["Ba", "1c", "2/3", "1/3", 0.3266], ["Ba", "1c", "2/3", "1/3", 0.5787], ["Ba", "1c", "2/3", "1/3", 0.8265], ["Rh", "1a", 0, 0, 0.2807], ["Rh", "1a", 0, 0, 0.78], ["Rh", "1b", "1/3", "2/3", 0.6226], ["Ti", "1a", 0, 0, 0.3744], ["Ti", "1a", 0, 0, 0.8758], ["Ti", "1b", "1/3", "2/3", 0.031], ["Ti", "1b", "1/3", "2/3", 0.127], ["Ti", "1b", "1/3", "2/3", 0.5302], ["Ti", "1c", "2/3", "1/3", 0.2046], ["Ti", "1c", "2/3", "1/3", 0.4525], ["Ti", "1c", "2/3", "1/3", 0.7017], ["Ti", "1c", "2/3", "1/3", 0.9534], ["O", "3d", 0.1512, 0.8488, 0.8265], ["O", "3d", 0.1528, 0.8472, 0.3276], ["O", "3d", 0.1805, 0.8195, 0.5748], ["O", "3d", 0.1836, 0.8164, 0.0748], ["O", "3d", 0.4998, 0.5002, 0.1592], ["O", "3d", 0.5011, 0.4989, 0.4909], ["O", "3d", 0.5023, 0.4977, 0.9905], ["O", "3d", 0.5033, 0.4967, 0.6617], ["O", "3d", 0.8289, 0.1711, 0.2397], ["O", "3d", 0.8305, 0.1695, 0.7409], ["O", "3d", 0.8325, 0.1675, 0.4109], ["O", "3d", 0.8332, 0.1668, 0.9104]]}}, "notes_on_the_results": {"notes": ["Through its 12 O, each Ba shares faces with 6 to 7 Ba, 0 to 4 Rh and 3 to 8 Ti, and corners with 9 to 12 Ba, 0 to 3 Rh and 0 to 3 Ti. Through its 6 O, each Rh shares faces with 7 Ba and 1 Ti, and corners with 3 Ba and 3 Ti. Through its 6 O, each Ti shares faces with 7 to 8 Ba, 0 to 1 Rh and 0 to 1 Ti, and corners with 0 to 3 Ba, 0 to 6 Rh and 0 to 6 Ti (Ti–O–Ti 171 to 179°).", "The relaxed crystal is itself among the listed phases, one built by analogy with a form of Ba₄PtTi₃O₁₂.", "The magnetic order is undecided, since the lowest states are too close to rank with confidence.", "The Rh ions lie on a symmetry axis and, by a rough count from the net moment, may have their d level partly filled. Uniform strains that split it led to no clearly lower state, but no run started from a Jahn–Teller distortion that alternates from ion to ion. So r²SCAN could have missed a gap that needs such a distortion, or an order of the orbitals or charges.", "Its Fermi level lies about 0.3 eV below a gap of about 1.2 eV, with 3 holes between them for every 60 atoms."]}, "run_times": {"relaxation_and_ground_state": ["The learned potential PET-MAD, first guess at the structure, which DFT may not use (60 atoms): 47 s on 4 vCPUs (Intel Xeon).", "r²SCAN single point, 27 runs: from 15 s (60 atoms, 25 k-points, light settings) to 5.6 min (120 atoms, 100 k-points, spin-polarised) on 16 vCPUs, summing to 37 min.", "r²SCAN single point (120 atoms, 100 k-points, spin-polarised): 14 min on 32 vCPUs (Intel Xeon).", "r²SCAN relaxation, 2 runs (spin-polarised): 5.4 min (60 atoms, 98 k-points, 11 steps) and 18 min (120 atoms, 24 k-points, 10 steps) on 16 vCPUs (AMD EPYC).", "r²SCAN single point (120 atoms, 18 k-points, spin-polarised, light settings): 34 min on 16 vCPUs (AMD EPYC).", "r²SCAN single point with band energies, 2 runs (60 atoms, 200 k-points, spin-polarised): 3.3 min (bands at 38 k-points) and 8.5 min (bands at 8 k-points) on 16 vCPUs.", "Together these used 36 vCPU-hours."]}}